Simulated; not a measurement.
{"formula": "C24H20AsI", "space_group": "I-4", "property": "orbital make-up of the electronic states", "method": {"name": "r²SCAN+rVV10, with Löwdin's projections of the states", "program": "our DFT code", "known_error": "In our tests on 61 crystals, our DFT code and VASP agreed within 0.05 eV on a centre and 1 point on a share nine times in ten, but another choice of orbitals often changes a share by 10 to 60% of itself, and typically moves a centre by 0.1 eV, or by 0.3 for an early metal's d and 0.7 for a metal's p."}, "notes": ["Our DFT code projects the states on free atoms' orbitals, made orthogonal by Löwdin's method, and our own script averages over energy, so counts and shares are approximate.", "A shell's centre is the mean energy of the middle 80% of its filled states, over all its element's atoms, and its marks are the means around their 10% and 90% points. Its count includes its share of the bonds, so a formally empty shell has one too.", "Energies are from the valence-band top, and states are counted down to −12 eV, or −17 for C 2p, As 4s, As 4p and I 5p. A shell may have gaps between its marks, so its centre is a mean and needn't be a level. Weight in a distant band can pull a mark far out, and the centre too.", "The shares of the highest filled and the lowest empty state are means over any states that are degenerate with them. Those within 0.3 eV can differ, since a flatter band nearby can outweigh that state.", "The rest of the states lies in shells that aren't named, such as most elements' outer s, or in no orbital, as between the atoms.", "These states are calculated without spin–orbit coupling, which would split I 5p.", "The remaining notes are on the crystal's structure and ground state.", "In a crystal of molecules, the gap in r²SCAN+rVV10 was typically 35 to 45% narrower than by G₀W₀ in our tests.", "With spin–orbit coupling a gap in r²SCAN+rVV10 is usually too narrow, so it needn't be nearer the real one than the gap without."], "structure": {"cell": {"a": 11.993, "c": 6.676}, "sites": [["C", "8g", 0.0457, 0.2175, 0.8339], ["C", "8g", 0.0644, 0.8422, 0.2945], ["C", "8g", 0.0751, 0.105, 0.833], ["C", "8g", 0.0977, 0.2893, 0.6996], ["C", "8g", 0.1378, 0.7885, 0.423], ["C", "8g", 0.1798, 0.2494, 0.5711], ["H", "8g", 0.0228, 0.1819, 0.2932], ["H", "8g", 0.0164, 0.7504, 0.9366], ["H", "8g", 0.0731, 0.3762, 0.6932], ["H", "8g", 0.1075, 0.7216, 0.5168], ["H", "8g", 0.1947, 0.7184, 0.0359], ["As", "2a", 0, 0, 0], ["I", "2c", 0, 0.5, 0.25]], "relaxed_in": "r²SCAN+rVV10", "starting_structure": "a measured one from the Crystallography Open Database"}, "values": {"filled_shells": {"C 2p": {"electrons_per_atom": 3.1, "centre_eV": null, "lower_mark_eV": null, "upper_mark_eV": -2.2}, "H 1s": {"electrons_per_atom": 0.7, "centre_eV": -6.64, "lower_mark_eV": -10.7, "upper_mark_eV": -4.0}, "As 4s": {"electrons_per_atom": 1.1, "centre_eV": -13.18, "lower_mark_eV": -16.3, "upper_mark_eV": -7.3}, "As 4p": {"electrons_per_atom": 2.5, "centre_eV": null, "lower_mark_eV": null, "upper_mark_eV": -3.7}, "I 5p": {"electrons_per_atom": 5.8, "centre_eV": -0.06, "lower_mark_eV": -0.1, "upper_mark_eV": 0.0}}, "shares_within_0.3_eV_of_the_valence_band_top_percent": {"I 5p": 95, "C 2p": 3, "H 1s": 1, "the rest": 2}, "shares_within_0.3_eV_of_the_conduction_band_bottom_percent": {"C 2p": 82, "As 4p": 6, "H 1s": 1, "the rest": 11}, "shares_of_the_highest_filled_state_percent": {"I 5p": 95, "C 2p": 4, "the rest": 1}, "shares_of_the_lowest_empty_state_percent": {"C 2p": 80, "As 4p": 7, "H 1s": 1, "the rest": 12}}, "ground_state": {"method": "r²SCAN+rVV10", "program": "our DFT code", "energy_above_hull_meV_per_atom": 183, "magnetic_order": "none"}, "notes_on_the_results": {"notes": ["Part of C 2p lies far down, among the s bands, which pull its lower mark down to −12.1 eV, and can pull its centre too, which comes out at −5.96 eV, so neither is given as a value.", "Part of As 4p lies far down, among the s bands, which pull its lower mark down to −12.7 eV, and can pull its centre too, which comes out at −6.51 eV, so neither is given as a value.", "The remaining notes are on the crystal's structure and ground state.", "Its volume ends 6% smaller than in the measured structure from which it began. The calculation leaves out thermal and zero-point expansion."]}, "run_times": {"this_property": ["Our DFT code, r²SCAN+rVV10 single point with density of states (46 atoms, 5×5×5 k-mesh, 10×10×10 k-mesh for the density of states): 2.3 min on 16 vCPUs (AMD EPYC)."]}}